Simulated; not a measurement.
{"material": "amorphous La₂O₃", "defect": "Na in place of La", "method": "These results are calculated by density functional theory, in the hybrid HSE06 unless a key names another functional. The film is modelled by 6 periodic cells, with no surface, which were chosen from 9 for a low energy and a wide gap. First the learned potential PET-MAD-S 1.6 quenched them from the melt at about 400 K/ps, with springs to keep hot anions from pairing. r²SCAN then aged each by keeping whichever of over 100 local disturbances lowered it, and r²SCAN+rVV10 relaxed it to zero stress. Plain r²SCAN then relaxed its atoms once more. Each site is a random La atom of a cell. The film only relaxes about the defect, and isn't melted or annealed with it, so an impurity that was there during growth may be bonded otherwise. Our plane-wave PAW DFT code relaxed each charge at fixed volume and spin, first in r²SCAN (500 eV) from distorted starts and from the neighbouring charges' structures, and then in HSE06 (450 eV) from the best of those, at Γ. Spin–orbit coupling and zero-point motion are left out. Charged cells have Kumagai and Oba's correction, and vertical levels that of Gake et al., both in our own code, with the film's dielectric constants from perturbation theory in r²SCAN, at Γ in one to three of its cells.", "known_error": "In our tests, mostly on vacancies, H and main-group guests in oxides and nitrides, a site's thermodynamic level in HSE06 moved by 0.05 eV in VASP at the same structures (root mean square), by 0.2 in a cell four times as large, and by 0.2 with 60% more starts, which moved a mean of six sites by 0.1. Most hardly moved, and a few by 1 eV or more. Those starts moved HSE06's vertical levels by 0.4 eV, and formation energies in both HSE06 and r²SCAN by 0.2, apart from two sites in Si₃N₄. Where we compared them, HSE06's gaps of such cells lay from about 1.5 eV under measured ones (SiO₂ and AlN) to about 1 over (Nb₂O₅), so whether a level near an edge is in a real film's gap isn't settled.", "check_against_measurements": "In HSE06, eleven vertical levels in amorphous oxides were 0.9 eV from measured absorption, photoemission and detrapping energies (root mean square), which misses our bar of 0.6, though an absorption also has the attraction that these leave out. The error in a change was 1.2 eV, against 2.1 for predicting none. HSE06's thermodynamic levels in two silicate glasses failed against redox potentials in melts: under 80% of pairs were in order, and changes were worse than predicting none. A melt compensates each charge and these cells don't, and the errors follow the defect's charge, by about 1 eV for each unit.", "definitions": "A level is the Fermi level at which two relaxed charges are equal in energy, whatever barrier lies between them. A vertical level keeps the atoms of its first charge, and has no attraction between electron and hole. Each method's edges are its own highest filled and lowest empty levels of the same cell with nothing added. They can be tail states, and they and the film's own traps can lie on the miscoordinated atoms that a fast quench leaves. U is the level at which a charge gains an electron less that at which it loses one. It is given only at sites where every carrier is on or beside the defect, and the spin on the Na changes in both steps with no bond between anions made or broken, so its mean needn't be the difference of the mean levels. A carrier counts as spread if under about half of it lies in a sphere of 15 atoms' volume. So small a cell can't hold a shallow, hydrogen-like state. A state with no unpaired electron is spin-restricted. Each method has its own state of each charge, which is the lowest that it found, except that one with a spread carrier has to be 0.7 eV lower to count, and one with a carrier trapped elsewhere 0.5 eV. Charges that weren't tried can be lower, as the film itself can trap further carriers. A bond is any contact within 0.45 Å of the covalent radii's sum that no third atom bridges at over 80°. Formation energies have the Fermi level at the method's own valence edge, and exchange atoms with bcc Na and double hcp La. They leave out what the glass itself gained, where undoing the defect shows a gain. If the Na held all the change, its formal valence would be the charge plus 3. An atom's spin or share is that in its Voronoi cell.", "charges_tried": ["0", "−1", "−2"], "site": "2 of 6", "place_angstrom": [9.28, 2.29, 2.24], "bonds_of_the_La_that_was_there_in_r2scan": "O at 2.34, O at 2.36, O at 2.36, O at 2.40, O at 2.54, O at 2.61 Å", "the_host_cells_atoms_by_number_of_bonds_in_r2scan": {"La": {"5": 3, "6": 22, "7": 17}, "O": {"3": 2, "4": 45, "5": 16}}, "structure_before_relaxing_made_from_the_r2scan_host": {"lattice_angstrom": [[12.335, 0.01, 0.877], [-0.002, 11.913, -0.196], [0.878, -0.191, 12.396]], "positions_angstrom": {"La1": [11.72, 5.11, 2.46], "La2": [-0.55, 11.29, 6.89], "La3": [0.9, 1.71, 1.1], "La4": [11.91, 8.24, 10.0], "La5": [2.47, 1.95, 6.88], "La6": [9.35, 4.81, 5.57], "La7": [5.28, 7.83, 4.28], "La8": [2.35, 6.82, 10.93], "La9": [1.89, 8.21, 2.51], "La10": [5.73, 7.85, 12.79], "La11": [8.53, 6.84, 8.87], "La12": [2.26, 8.27, 6.53], "La13": [7.99, 1.18, 5.45], "La14": [11.58, 1.24, 11.37], "La15": [8.39, 9.95, 6.96], "La16": [6.01, 4.24, 5.28], "La17": [12.45, 4.73, 8.74], "La18": [10.78, 10.87, 4.15], "La19": [6.68, 4.96, 1.93], "La20": [8.9, 7.6, 3.57], "La21": [12.09, 2.6, 5.4], "La22": [7.6, 1.67, 12.26], "La23": [8.81, 10.61, 10.52], "La24": [4.78, 1.64, 3.23], "La25": [5.71, 0.94, 9.25], "La26": [4.99, 11.0, 5.89], "La27": [4.18, 5.23, 8.03], "La28": [11.47, 10.15, 0.89], "La29": [1.86, 11.37, 3.78], "La30": [7.36, 10.86, 2.18], "La31": [6.46, 4.61, 10.71], "La32": [4.02, 11.33, 0.02], "La33": [5.31, 8.68, 8.92], "La34": [8.42, 8.11, 0.33], "La35": [2.36, 10.85, 9.66], "La36": [3.16, 4.82, 1.18], "La37": [2.68, 2.66, 10.33], "La38": [10.42, 4.86, 11.69], "La39": [9.26, 2.66, 8.71], "La40": [11.43, 7.8, 6.16], "La41": [2.6, 4.99, 4.57], "O42": [13.7, 0.99, 9.83], "O43": [10.68, 9.62, 11.58], "O44": [9.04, 0.3, 3.48], "O45": [5.75, 0.48, 1.49], "O46": [4.12, 3.51, 6.28], "O47": [9.9, 0.02, 6.37], "O48": [3.83, 12.54, 10.68], "O49": [4.22, 10.81, 8.15], "O50": [10.41, 9.34, 8.23], "O51": [6.82, 8.51, 2.63], "O52": [7.16, 2.91, 3.63], "O53": [9.44, 6.22, 1.58], "O54": [1.07, 9.84, 7.94], "O55": [4.53, 5.93, 11.65], "O56": [6.68, -0.18, 10.95], "O57": [13.6, 3.72, 6.82], "O58": [6.92, 11.98, 7.09], "O59": [12.28, 0.83, 3.84], "O60": [8.77, 4.7, 9.81], "O61": [4.46, 9.42, 14.0], "O62": [2.85, 0.79, 2.04], "O63": [1.49, 7.08, 4.57], "O64": [8.97, 3.46, 13.06], "O65": [13.6, 8.9, 11.7], "O66": [9.36, 6.72, 6.78], "O67": [0.82, 0.82, 5.74], "O68": [2.44, 3.52, 12.39], "O69": [7.61, 9.08, 9.07], "O70": [3.99, 6.8, 2.36], "O71": [4.2, 6.32, 5.82], "O72": [7.81, 3.28, 6.62], "O73": [9.55, 9.46, 2.18], "O74": [2.21, 4.11, 8.59], "O75": [9.97, 7.04, 10.69], "O76": [10.15, 0.45, 9.63], "O77": [0.04, 12.14, -0.8], "O78": [4.74, 3.26, 9.47], "O79": [6.17, 6.3, 8.95], "O80": [8.75, 0.69, 0.34], "O81": [6.63, 6.41, 0.06], "O82": [4.5, 4.07, 3.35], "O83": [7.11, 6.02, 4.21], "O84": [11.06, 3.02, 0.91], "O85": [7.36, 2.37, 10.06], "O86": [0.24, 6.95, 7.19], "O87": [5.2, 3.7, 0.49], "O88": [6.73, 9.67, 0.01], "O89": [1.15, 6.62, 0.94], "O90": [3.41, 9.48, 4.81], "O91": [10.41, 3.51, 3.92], "O92": [3.61, 9.33, -1.38], "O93": [6.29, -0.03, 4.3], "O94": [11.18, 3.22, 10.17], "O95": [3.25, 7.37, 8.6], "O96": [12.62, 5.98, 11.01], "O97": [12.51, -1.95, 6.03], "O98": [9.59, 9.13, 5.15], "O99": [1.11, 3.88, 2.87], "O100": [6.24, 9.04, 6.2], "O101": [10.73, 3.74, 7.1], "O102": [12.7, 9.93, 2.89], "O103": [10.87, 6.38, 4.28], "O104": [3.54, 0.73, 5.07], "Na105": [9.28, 2.29, 2.24]}}, "gap_in_hse06_ev": 4.82, "gap_in_r2scan_ev": 3.8, "levels": [{"charges": "0/−1", "above_valence_edge_in_hse06_ev": 1.74, "below_conduction_edge_in_hse06_ev": 3.09, "above_valence_edge_in_r2scan_ev": 0.83, "notes_on_hse06": ["Here the spin changes on the atoms beside the Na, and hardly on the Na itself."]}, {"charges": "−1/−2", "above_valence_edge_in_hse06_ev": 1.12, "below_conduction_edge_in_hse06_ev": 3.7, "above_valence_edge_in_r2scan_ev": 0.48, "notes_on_hse06": ["Here the spin changes on the atoms beside the Na, and hardly on the Na itself."]}, {"charges": "0/−2", "above_valence_edge_in_hse06_ev": 1.43, "below_conduction_edge_in_hse06_ev": 3.4, "above_valence_edge_in_r2scan_ev": 0.65}], "vertical_levels": [{"from_charge": "−1", "to_charge": "−2", "above_valence_edge_in_hse06_ev": 2.58, "below_conduction_edge_in_hse06_ev": 2.24}], "states_in_hse06": [{"charge": "0", "unpaired_electrons": 0, "carriers": "on or beside the defect", "lowest_of_the_charges_tried_at_fermi_levels": "below 1.43 eV", "formation_energy_in_r2scan_ev": 7.04, "bonds_of_the_added_Na": "O at 2.20, O at 2.27, O at 2.28, O at 2.34, O at 2.65 Å", "new_bonds_between_anions": ["O64–O84 at 1.47 Å"], "other_minima": [{"uncorrected_energy_over_this_in_hse06_ev": 0.3, "unpaired_electrons": 0}, {"uncorrected_energy_over_this_in_hse06_ev": 0.91, "unpaired_electrons": 2, "carriers": "some trapped elsewhere in the film"}], "unpaired_electrons_tried_in_either_method": [0, 2], "starts": {"HSE06": 4, "r²SCAN": 21}, "largest_force_ev_per_angstrom": 0.011, "relaxed_positions_of_atoms_that_moved_over_0.15_angstrom": {"La3": [1.09, 1.2, 1.01], "La7": [5.18, 7.89, 4.17], "La8": [2.23, 6.69, 10.84], "La9": [1.75, 8.13, 2.38], "La10": [5.66, 7.62, 12.85], "La11": [8.41, 6.86, 8.74], "La14": [11.3, 1.25, 11.44], "La19": [7.04, 4.88, 1.97], "La20": [8.79, 7.64, 3.67], "La28": [11.38, 10.0, 0.81], "La29": [1.95, 11.32, 3.89], "La32": [4.13, 11.14, 0.13], "La33": [5.26, 8.73, 9.12], "La36": [3.12, 4.62, 1.27], "La38": [10.31, 5.02, 11.48], "O42": [14.0, 1.16, 9.89], "O46": [4.19, 3.57, 6.49], "O48": [3.55, 12.39, 11.19], "O49": [4.31, 10.88, 8.29], "O51": [6.77, 8.43, 2.52], "O53": [9.09, 6.13, 1.65], "O55": [4.41, 5.65, 11.71], "O57": [13.7, 3.73, 6.98], "O59": [12.48, 0.82, 3.93], "O61": [4.52, 9.19, 14.14], "O62": [2.98, 0.58, 2.14], "O64": [9.53, 3.18, 13.01], "O66": [9.28, 6.78, 6.65], "O68": [2.14, 3.19, 12.6], "O69": [7.55, 9.13, 8.91], "O70": [3.75, 6.6, 2.36], "O74": [2.26, 4.58, 9.09], "O75": [9.78, 7.14, 10.54], "O77": [-0.27, 12.08, -0.88], "O78": [4.77, 3.13, 9.53], "O80": [8.61, 0.42, 0.11], "O81": [6.63, 6.25, 0.04], "O82": [4.28, 3.93, 3.46], "O84": [10.11, 3.36, 0.73], "O87": [5.39, 3.64, 0.6], "O88": [6.61, 9.56, -0.08], "O89": [0.94, 6.61, 0.8], "O90": [3.49, 9.54, 4.99], "O92": [3.63, 9.14, -1.2], "O96": [12.37, 6.07, 10.98], "O99": [1.1, 4.16, 3.03], "O100": [6.49, 9.13, 5.73], "O102": [12.76, 10.04, 2.73], "Na105": [9.32, 2.2, 2.52]}}, {"charge": "−1", "unpaired_electrons": 1, "carriers": "on or beside the defect", "formation_energy_in_r2scan_ev": 7.87, "correction_included_in_hse06_ev": 0.25, "bonds_of_the_added_Na": "O at 2.28, O at 2.32, O at 2.37, O at 2.52 Å", "atoms_with_most_spin": [{"atom": "O84", "spin": 0.84, "from_the_added_atom_angstrom": 2.5, "bonds": "Na at 2.52, La at 2.60, La at 2.64, La at 2.76, La at 3.14 Å"}, {"atom": "O64", "spin": 0.11, "from_the_added_atom_angstrom": 2.4, "bonds": "La at 2.32, Na at 2.37, La at 2.38, La at 2.39 Å"}], "other_minima": [{"uncorrected_energy_over_this_in_hse06_ev": 0.46, "unpaired_electrons": 1}], "unpaired_electrons_tried_in_either_method": [1], "starts": {"HSE06": 3, "r²SCAN": 12}, "largest_force_ev_per_angstrom": 0.01, "relaxed_positions_of_atoms_that_moved_over_0.15_angstrom": {"La3": [0.96, 1.56, 1.16], "La13": [8.01, 1.24, 5.29], "La14": [11.41, 1.25, 11.4], "La19": [7.05, 4.86, 1.89], "O52": [6.93, 2.89, 3.66], "O53": [9.21, 6.19, 1.62], "O59": [12.39, 0.8, 3.95], "O64": [9.27, 3.31, 12.97], "O68": [2.35, 3.38, 12.48], "O77": [-0.1, 12.22, -0.78], "O80": [8.69, 0.47, 0.1], "O82": [4.27, 3.98, 3.4], "O84": [11.02, 3.34, 0.78], "O100": [6.34, 9.09, 6.01]}}, {"charge": "−2", "unpaired_electrons": 0, "lowest_of_the_charges_tried_at_fermi_levels": "above 1.43 eV", "formation_energy_in_r2scan_ev": 8.35, "correction_included_in_hse06_ev": 0.61, "bonds_of_the_added_Na": "O at 2.30, O at 2.33, O at 2.37, O at 2.45 Å", "unpaired_electrons_tried_in_either_method": [0], "starts": {"HSE06": 2, "r²SCAN": 10}, "largest_force_ev_per_angstrom": 0.018, "relaxed_positions_of_atoms_that_moved_over_0.15_angstrom": {"La1": [11.59, 4.96, 2.57], "La8": [2.27, 6.65, 10.87], "La9": [1.81, 8.11, 2.39], "La13": [8.02, 1.28, 5.28], "La14": [11.39, 1.35, 11.68], "La19": [7.06, 4.85, 1.9], "La38": [10.32, 4.95, 11.6], "O42": [13.94, 1.1, 9.81], "O46": [4.08, 3.56, 6.42], "O52": [6.9, 2.9, 3.65], "O53": [9.22, 6.15, 1.65], "O57": [13.6, 3.69, 7.0], "O59": [12.37, 0.79, 3.97], "O64": [9.2, 3.32, 12.92], "O68": [2.74, 3.23, 12.51], "O74": [2.26, 4.58, 9.07], "O75": [9.86, 7.12, 10.63], "O80": [8.63, 0.44, 0.24], "O82": [4.22, 3.97, 3.45], "O84": [11.3, 2.92, 1.06], "O87": [5.34, 3.71, 0.58], "O89": [1.02, 6.53, 0.85], "O91": [10.35, 3.48, 4.08], "O96": [12.43, 6.06, 11.02], "O99": [0.99, 3.93, 3.0], "O100": [6.38, 9.09, 5.98], "Na105": [9.41, 2.27, 2.34]}}]}